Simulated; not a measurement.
{"solid": "PtAl2", "about": "A crystal that was tested as a rival to conductors in their atomic layer deposition. It may be unstable, or no solid at these temperatures. It was relaxed from a database's structure, with no shaking. No other forms were searched, so this needn't be the lowest or the usual one.", "method": "Plane-wave PAW DFT, with no Hubbard U or spin–orbit coupling. rev-vdW-DF2 made the structures, and the other functionals are single points on those. Each energy had a search for lower electronic states, and is extrapolated to no smearing. optB88-vdW is close kin to rev-vdW-DF2, so their agreement shows little, and RPBE has no dispersion, which leaves layered and molecular crystals strained or unbound. Every functional's thermal terms come from rev-vdW-DF2's harmonic phonons (by phonopy), at a fixed volume, with no electronic, magnetic or configurational entropy. Melting, sublimation and other changes of phase are ignored.", "lab_check": "Against 26 measured enthalpies of formation of silicides and aluminides, the mean absolute error was 0.032 eV an atom (5.9% of the mean size) in rev-vdW-DF2, 0.046 (8.6%) in r²SCAN+rVV10, 0.049 (9.1%) in optB88-vdW and 0.026 (4.8%) in RPBE. In rev-vdW-DF2, 226 differences between them of over 0.1 eV an atom (0.29 on average) were 15% off, and 100% had the right sign. So rev-vdW-DF2 met our pass mark (0.07 eV an atom and 15%, with differences under 50% off and 85% right in sign). Other solids weren't checked.", "formation_in_eV_an_atom": {"from": "solid Pt and solid Al", "static_energy": {"rev-vdW-DF2": -0.899, "r²SCAN+rVV10": -0.933, "optB88-vdW": -0.96, "RPBE": -0.88}, "agreement_on_that": "The methods agree on the sign, and range over 0.08 eV an atom, or 9% of their mean.", "enthalpy_at_298_K": {"rev-vdW-DF2": -0.897, "r²SCAN+rVV10": -0.931, "optB88-vdW": -0.958, "RPBE": -0.878}, "free_energy_at_200_°C": {"rev-vdW-DF2": -0.88, "r²SCAN+rVV10": -0.914, "optB88-vdW": -0.941, "RPBE": -0.861}, "free_energy_at_300_°C": {"rev-vdW-DF2": -0.876, "r²SCAN+rVV10": -0.91, "optB88-vdW": -0.937, "RPBE": -0.857}, "free_energy_at_400_°C": {"rev-vdW-DF2": -0.872, "r²SCAN+rVV10": -0.906, "optB88-vdW": -0.933, "RPBE": -0.853}}, "in_rev-vdW-DF2": {"space_group": "Fm-3m (225)", "volume_in_Å³_an_atom": 17.36, "shortest_distances_in_Å": {"Al–Al": 2.964, "Al–Pt": 2.567}, "structure": {"cell": {"a_Å": 4.192, "b_Å": 4.192, "c_Å": 4.192, "alpha": 60.0, "beta": 60.0, "gamma": 60.0}, "fractional_positions": "Al 0.2500 0.2500 0.2500; Al 0.7500 0.7500 0.7500; Pt 0.0000 0.0000 0.0000"}, "phonons": {"atoms_in_the_supercell": 24, "highest_in_cm⁻¹_with_no_LO–TO_splitting": 307, "zero_point_energy_in_eV_an_atom": 0.038, "entropy_at_298_K_in_J/K_a_mole_of_formula_units": 87.4}}, "run_times": ["rev-vdW-DF2 relaxation of a crystal (3 atoms): 4 s on 16 vCPUs (AMD EPYC).", "rev-vdW-DF2 single point, with a search for lower electronic states (3 atoms): 6 s on 16 vCPUs (AMD EPYC).", "r²SCAN+rVV10 single point, with a search for lower electronic states (3 atoms): 8 s on 16 vCPUs (AMD EPYC).", "optB88-vdW single point, with a search for lower electronic states (3 atoms): 6 s on 16 vCPUs (AMD EPYC).", "RPBE single point, with a search for lower electronic states (3 atoms): 4 s on 16 vCPUs (AMD EPYC).", "rev-vdW-DF2 forces for phonopy's finite displacements, in the DFT code (24 atoms): 10 s on 16 vCPUs (AMD EPYC)."]}